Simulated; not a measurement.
{"formula": "C16H32Co3N6O16S2", "space_group": "P-1", "property": "effective masses", "method": {"name": "r²SCAN+rVV10 without spin–orbit coupling or phonons, as the bare bands' conductivity masses, averaged over each edge's carriers at 300 K", "program": "The DFT code and BoltzTraP2 26.3.1"}, "notes": ["A carrier's mass is the harmonic mean over directions.", "The distance to the next band is the least at one k-point, among the states within 0.1 eV of the edge.", "The moments are held in their order, which a real crystal may have lost at 300 K. Another order, even of nearly the same energy, can halve or double a heavy mass.", "Values are capped at 50 mₑ. A heavier mass is only rough, and the interpolation's noise can make it far too light.", "The remaining notes are on the crystal's structure and ground state.", "Without a U, the gap in r²SCAN+rVV10 of a compound with moments on an open d shell can be several times too narrow.", "r²SCAN+rVV10 can choose the wrong magnetic order, or give one to a crystal that really has none."], "caution": "Some of these results are doubtful; see the notes after them.", "structure": {"cell": {"a": 8.357, "b": 9.281, "c": 9.411, "alpha": 71.82, "beta": 64.48, "gamma": 89.43}, "sites": [["N", "2i", 0.0834, 0.7428, 0.6596], ["N", "2i", 0.2187, 0.883, 0.8303], ["N", "2i", 0.2313, 0.0929, 0.9948], ["H", "2i", -0.0127, 0.9462, 0.691], ["H", "2i", 0.0213, 0.2878, 0.3609], ["H", "2i", 0.0556, 0.5379, 0.845], ["H", "2i", 0.0846, 0.3312, 0.0836], ["H", "2i", 0.1487, 0.6624, 1.0082], ["H", "2i", 0.1475, 0.9631, 0.4852], ["H", "2i", 0.194, 0.7088, 0.5761], ["H", "2i", 0.2423, 0.2039, 0.9884], ["H", "2i", 0.2346, 0.0272, 0.1031], ["H", "2i", 0.2865, 0.0784, 0.6145], ["H", "2i", 0.318, 0.6786, 0.8059], ["H", "2i", 0.3583, 0.8377, 0.974], ["H", "2i", 0.3837, 0.9141, 0.5764], ["H", "2i", 0.3997, 0.1623, 0.7379], ["H", "2i", 0.4989, 0.8981, 0.7559], ["H", "2i", 0.5158, 0.1081, 0.8583], ["Co", "1a", 0, 0, 0], ["Co", "2i", 0.3085, 0.4828, 0.3298], ["C", "2i", 0.0509, 0.6581, 0.8341], ["C", "2i", 0.1124, 0.9115, 0.6175], ["C", "2i", 0.1902, 0.7145, 0.8743], ["C", "2i", 0.2621, 0.954, 0.6518], ["C", "2i", 0.3768, 0.9182, 0.853], ["C", "2i", 0.3928, 0.0796, 0.8526], ["C", "2i", 0.4356, 0.4319, 0.0152], ["C", "2i", 0.4586, 0.5705, 0.5158], ["O", "2i", 0.0487, 0.2003, 0.7972], ["O", "2i", 0.1059, 0.3095, 0.5084], ["O", "2i", 0.1093, 0.5944, 0.2797], ["O", "2i", 0.1769, 0.8439, 0.2903], ["O", "2i", 0.3155, 0.369, 0.1622], ["O", "2i", 0.3378, 0.6063, 0.4694], ["O", "2i", 0.461, 0.3958, 0.8895], ["O", "2i", 0.4848, 0.3611, 0.4163], ["S", "2i", 0.0358, 0.7332, 0.3145]], "relaxed_in": "r²SCAN+rVV10", "starting_structure": "a measured one from the Crystallography Open Database"}, "values": {"electron_mass_mₑ": "over 50", "electron_masses_by_direction_mₑ": {"along [10−1]": "over 50", "at 18° from the normal to the ac plane": "over 50", "at 16° from [1−11]": "over 50"}, "electron_density_of_states_mass_mₑ": 24, "effective_density_of_conduction_states_at_300_K_per_cm3": 2.9e+21, "distance_to_the_next_conduction_band_of_its_spin_eV": 0.0, "hole_mass_mₑ": "over 50", "hole_masses_by_direction_mₑ": {"at 20° from [11−1]": "over 50", "at 13° from [1−11]": "over 50", "at 18° from [1−1−1]": "over 50"}, "hole_density_of_states_mass_mₑ": 17, "effective_density_of_valence_states_at_300_K_per_cm3": 1.8e+21, "distance_to_the_next_valence_band_of_its_spin_eV": 0.01}, "ground_state": {"method": "r²SCAN+rVV10", "program": "dft", "energy_above_hull_meV_per_atom": 156, "magnetic_order": "antiferromagnetic"}, "notes_on_the_results": {"notes": ["Electrons: 400 mₑ along [10−1], 4600 at 18° from the normal to the ac plane and 6200 at 16° from [1−11], with a harmonic mean of 1000. Their density-of-states mass, with all bands and valleys, is 23.8 mₑ. At the edge's own wavevector, the next band of its spin lies 0.01 eV higher. Among the states within 0.1 eV of the edge, that vertical distance falls to zero.", "Holes: 150 mₑ at 20° from [11−1], 200 at 13° from [1−11] and 360 at 18° from [1−1−1], with a harmonic mean of 210. Their density-of-states mass, with all bands and valleys, is 17.1 mₑ. At the edge's own wavevector, the next band of its spin lies 0.03 eV lower. Among the states within 0.1 eV of the edge, that vertical distance falls to about 0.01 eV.", "The gap of these bands, 1.86 eV, is well under HSE06's, 3.93, but HSE06 can overstate the gaps of such compounds, so either may be the nearer.", "The magnetic cell is twice as large as the crystal's primitive cell. That folds the bands, so the next band can be the same one, brought from another wavevector.", "The interpolation failed our checks on a uniform k-mesh of 50 points, so these masses are from one of 126, with any finer points near the band edges."], "on_the_method": {"known_error": "We have no test on magnets or on bands as narrow as its electrons' and holes', whose masses depend strongly on the functional, and whose real carriers often hop as small polarons."}}, "run_times": {"this_property": ["r²SCAN+rVV10 single point with band energies, 12 runs (150 atoms, 32 k-points, spin-polarised): from 3.2 min (bands at 26 k-points) to 9.9 min (bands at 160 k-points) on 16 vCPUs, summing to 86 min.", "BoltzTraP2, band interpolation and Boltzmann transport, 2 runs (150 atoms, 24 bands): 6 s (26 irreducible k-points) and 6 s (98 irreducible k-points) on 4 vCPUs (AMD EPYC).", "Together these used 23 vCPU-hours."]}}